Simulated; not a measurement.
{"formula": "CdTe", "space_group": "P6_422", "property": "point defect", "of": {"defect": "N on Te's site"}, "method": {"name": "r²SCAN+rVV10 supercell at one k-point, searched from several starting structures in PBEsol, corrected for its size, and set against HSE06's band edges", "program": "VASP 6.6.1, with our DFT code for the band edges and the permittivity, and pydefect 0.10.1 for the correction", "known_error": "Twenty-four acceptors' levels were 0.26 eV from measured ones on average, and mostly too deep; formation energies were 0.5 eV off for Schottky and Frenkel pairs, nearly all in halides, and a like calculation of neutral oxygen vacancies was 0.8 eV off."}, "notes": ["Charges from +1 to −1 were calculated, in a supercell of 54 atoms whose images lie 13.0 Å apart. There, at one mean-value k-point, away from Γ, VASP relaxed eight defect structures with PBEsol, and then, with r²SCAN+rVV10, the best at each charge that the defect held. A relaxation stops, often at its first step in the second functional, once it is predicted to gain under 4 meV more in the first or 8 meV in the second, and that gain is counted. One that runs out of steps may have up to 50 meV left. The size correction (after Kumagai and Oba) uses a static permittivity of 17.2 to 17.9 by axis.", "Only the nearest neighbours are listed, so longer bonds may be left out.", "The remaining notes are on the crystal's structure and ground state.", "A real form can lie above another if it is made at high pressure or temperature. DFT can also misrank two forms, as r²SCAN puts rutile above anatase, and hcp Co above bcc.", "Without spin–orbit coupling, a narrow gap in r²SCAN+rVV10 of a compound of Sb, Te, Hg or Tl can be too wide as well as too narrow."], "caution": "Some of these results are doubtful; see the notes after them.", "values": {"stable_charges": null, "transition_levels": null, "formation_energy_with_fermi_level_at_valence_band_top_eV": null, "formation_energy_with_fermi_level_in_mid_gap_eV": null}, "structure": {"cell": {"a": 4.526, "c": 10.426}, "sites": [["Cd", "3c", 0.5, 0, 0], ["Te", "3d", 0.5, 0, 0.5]], "relaxed_in": "r²SCAN+rVV10", "starting_structure": "a calculated one from the Materials Project"}, "ground_state": {"method": "r²SCAN+rVV10", "program": "our DFT code", "energy_above_hull_meV_per_atom": 72, "magnetic_order": "none"}, "notes_on_the_results": {"notes": ["The band edges are HSE06's, by our DFT code, 0.9 eV apart. Aligned by the mean electrostatic potential, HSE06's valence-band top lies 0.20 eV below r²SCAN+rVV10's, and its conduction-band bottom 0.09 eV above r²SCAN+rVV10's, whose gap is 0.63 eV with the supercell's settings. These values leave out spin–orbit coupling, which narrows the ground state's gap by 0.09 eV. Unless it is said below, a deep level stays put while those edges move, so its depth changes by that edge's shift.", "The defect's levels aren't settled, since at a charge of +1 the whole cell rearranged. Started from the same rearrangement, the perfect supercell gains nothing that matters in PBEsol, so the rearrangement is the defect's own, and reaches too far for this cell.", "The study goes on without counting those runs of the defect, so none of the numbers below is settled. That leaves no calculated state at a charge of +1, though one there may be stable. It may lie far lower, so any formation energy below may be far too high, and any charge beyond those that were calculated is a guess. As the Fermi level rises through the gap, the defect's charge goes from 0 to −1. (0/−1) is shallow: no deeper state of its hole was found, and a hydrogen-like model with a calculated band mass of 0.33 free-electron masses binds it by roughly 0.014 eV.", "At a charge of −1, it has 4 Cd at 2.21 Å, where Te had 4 Cd at 2.85 Å, and 4 Cd atoms have moved 0.7 Å towards the defect's site.", "Formation energy, not settled: 3.10 eV with the Fermi level in mid-gap (3.54 eV at the valence-band top and 2.64 eV at the conduction-band bottom), under the conditions of growth that favour the defect most, with chemical potentials, counted from the elements at 0 K, of −1.03 eV for N and −0.89 eV for Te, in equilibrium with elemental Cd and N₂ gas at 1000 K and 1 bar.", "At a charge of +1 at least one starting structure didn't settle, or rearranged the whole cell, and is left out.", "These further numbers aren't settled. A state at a charge of +1 isn't counted, since the whole cell rearranged. If it is counted, then by r²SCAN+rVV10's own states, at +1 and −1, (+1/−1) lies 0.07 eV above the valence-band top.", "The remaining notes are on the crystal's structure and ground state.", "The crystal's relaxation began in space group P3_121 with 6 atoms in the primitive cell, and ended within 0.03 Å of the higher symmetry of space group P6_422.", "The crystal lies 72 meV per atom above another structure of this formula, a measured one (COD 9008840) in space group F-43m."]}, "run_times": {"this_property": ["Our DFT code, r²SCAN single point, 2 runs (6 atoms): 9 s (75 k-points) and 12 s (243 k-points) on 4 vCPUs (AMD EPYC).", "Our DFT code, r²SCAN single point with band energies, 2 runs (6 atoms, 144 k-points): 11 s (bands at 6 k-points) and 19 s (bands at 70 k-points) on 4 vCPUs (AMD EPYC).", "Our DFT code, HSE06 single point with band energies (6 atoms, 72 k-points, bands at 1 k-point): 45 s on 16 vCPUs (AMD EPYC).", "Our DFT code, r²SCAN single point with band energies (6 atoms, 144 k-points, bands at 4 k-points): 11 s on 4 vCPUs (AMD EPYC).", "Our DFT code, r²SCAN DFPT Γ-point phonons, permittivity and Born charges with their ground state (6 atoms, 144 k-points, further k-points of its own for the field's response): 56 s on 16 vCPUs (AMD EPYC).", "pydefect, finite-size charge corrections, 8 runs: 2 to 3 s each on 4 vCPUs (AMD EPYC), summing to 18 s.", "Its runs, timed or not, include those on the perfect crystal, and any on an element, but not those behind its hull of competing phases."]}}